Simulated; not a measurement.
{"formula": "TbZn", "space_group": "Pm-3m", "property": "phonon-limited electrical resistivity", "method": {"name": "An attempt at harmonic phonons and their coupling to each spin's electrons by linear response in PBEsol, without spin–orbit coupling", "program": "our DFT code", "known_error": "It leaves out magnons and disorder of the spins, and in our tests it gave 0.24 to 0.79 times the measured resistivities of seven magnets that are ordered at 300 K, and Fe's current a polarisation of 21%, against 77% measured in a film (arXiv:2412.20531), but no crystal in those tests has 4f moments."}, "notes": ["It's in PBEsol since we don't run r²SCAN's linear response on magnets.", "The remaining notes are on the crystal's structure and ground state.", "Tb is calculated as trivalent, with its 4f electrons held in the core, so their moment and levels are left out. Its PAW file is pslibrary's, regenerated with an added f projector that was set by agreement with VASP."], "caution": "The crystal's structure or ground state is in some doubt; see the notes after the results.", "values": {"resistivity_300K_microohm_cm": null}, "structure": {"cell": {"a": 3.561}, "sites": [["Tb", "1a", 0, 0, 0], ["Zn", "1b", 0.5, 0.5, 0.5]], "relaxed_in": "r²SCAN", "starting_structure": "a measured one from the Crystallography Open Database"}, "measured": ["The measured Curie temperature is 200 K, by electrical resistivity, on a single crystal (Freitas et al., Portugaliae Physica, 1982). The calculation holds the 4f electrons of Tb in the core, and so leaves out their moments."], "ground_state": {"method": "r²SCAN", "program": "our DFT code", "energy_above_hull_meV_per_atom": 0, "magnetic_order_without_4f_moments": "ferromagnetic", "kind_of_order_is_decided_in_this_method": false}, "notes_on_the_results": {"notes": ["No value is given. PBEsol loses its moments, so the response would be of another state than the ground state's. Either state may be the real one.", "The remaining notes are on the crystal's structure and ground state.", "The magnetic order is undecided, since the lowest states are too close to rank with confidence. DFT often gives a metal weak moments, outside its 4f shells, that the real one lacks, so this one's may not be real. In the real crystal, ordered 4f spins can induce such weak moments, and set their order."]}, "run_times": {"this_property": ["Our DFT code, PBEsol single point (2 atoms, 256 k-points, spin-polarised): 3 s on 4 vCPUs (Intel Xeon).", "Our DFT code, PBEsol relaxation, 3 runs (2 atoms): from 10 s (5,324 k-points, 4 steps) to 24 s (5,324 k-points, spin-polarised, 2 steps) on 4 vCPUs (Intel Xeon), summing to 52 s.", "Together these used 3.7 vCPU-minutes."]}}